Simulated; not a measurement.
{"series": "β-Hydride elimination from X in LiX, in the gas", "what_changes": "the ligand X", "about": "These values are gathered from the members' own records, and the series may have further members that aren't given here. A pair of members is compared in the methods that have both. The methods disagree on it if two put it in opposite orders, each by more than any stated margin, and it's otherwise too close to tell if one is within that margin. Signs are counted likewise. A percentage is null where the mean size is within the margin. Agreement between methods doesn't show that they're right.", "quantities": [{"quantity": "the reaction's enthalpy at 298 K, in kJ/mol", "methods_and_checks": ["Single points, in Gaussian bases, on PBE0-D3(BJ) structures, with shared vibrational and spin–orbit terms. CCSD(T) is in a triple-zeta basis, with MP2's correction to quadruple zeta. A member may never have been made. The check that follows covers only the members that are marked as within it. On 16 measured enthalpies of reductive elimination (of H2, CH4, SiH4 or a halogen, mostly from groups 13 and 14), ωB97M-V is off by a mean of 11 kJ/mol (3.7%), and passes the marks that were set beforehand."], "members": [{"member": "LiEt (X = Et)", "ωB97M-V": 80.5, "PBE0-D3(BJ)": 95.5, "r²SCAN-D4": 86.4, "ωB97M(2)": 83.1, "CCSD(T)": 80.5}, {"member": "Li(NMe2) (X = NMe2, dimethylamido)", "ωB97M-V": 140.5, "PBE0-D3(BJ)": 157.3, "r²SCAN-D4": 150.2, "ωB97M(2)": 144.0, "CCSD(T)": 145.2}, {"member": "Li(NEtMe) (X = NEtMe, ethylmethylamido)", "ωB97M-V": 128.6, "PBE0-D3(BJ)": 144.4, "r²SCAN-D4": 137.0, "ωB97M(2)": 132.2, "CCSD(T)": 135.8}, {"member": "Li(NEt2) (X = NEt2, diethylamido)", "ωB97M-V": 133.7, "PBE0-D3(BJ)": 149.7, "r²SCAN-D4": 142.0, "ωB97M(2)": 137.2, "CCSD(T)": 140.9}, {"member": "Li(OMe) (X = OMe, methoxo)", "ωB97M-V": 224.8, "PBE0-D3(BJ)": 239.6, "r²SCAN-D4": 236.1, "ωB97M(2)": 226.1, "CCSD(T)": 229.0}, {"member": "Li(OEt) (X = OEt, ethoxo)", "ωB97M-V": 200.8, "PBE0-D3(BJ)": 212.8, "r²SCAN-D4": 208.3, "ωB97M(2)": 203.9, "CCSD(T)": 209.4}, {"member": "Li(OiPr) (X = OiPr, isopropoxo)", "ωB97M-V": 187.4, "PBE0-D3(BJ)": 197.2, "r²SCAN-D4": 192.9, "ωB97M(2)": 192.0, "CCSD(T)": 199.0}], "agreement": {"margin": 4.0, "all methods": {"on_each_member's_sign": {"agree": 7, "disagree": 0}, "on_each_pair's_order": {"agree": 21, "disagree": 0}}, "PBE0-D3(BJ) against ωB97M-V": {"on_each_member's_sign": {"agree": 7, "disagree": 0}, "on_each_pair's_order": {"agree": 21, "disagree": 0}, "mean_difference": 14.3, "mean_absolute_difference_as_percent_of_the_mean_size": 9.1, "mean_absolute_difference_in_changes_between_members_as_percent_of_their_mean_size": 4.8}, "r²SCAN-D4 against ωB97M-V": {"on_each_member's_sign": {"agree": 7, "disagree": 0}, "on_each_pair's_order": {"agree": 21, "disagree": 0}, "mean_difference": 8.09, "mean_absolute_difference_as_percent_of_the_mean_size": 5.2, "mean_absolute_difference_in_changes_between_members_as_percent_of_their_mean_size": 4.1}, "ωB97M(2) against ωB97M-V": {"on_each_member's_sign": {"agree": 7, "disagree": 0}, "on_each_pair's_order": {"agree": 21, "disagree": 0}, "mean_difference": 3.17, "mean_absolute_difference_as_percent_of_the_mean_size": 2.0, "mean_absolute_difference_in_changes_between_members_as_percent_of_their_mean_size": 1.9}, "CCSD(T) against ωB97M-V": {"on_each_member's_sign": {"agree": 7, "disagree": 0}, "on_each_pair's_order": {"agree": 21, "disagree": 0}, "mean_difference": 6.21, "mean_absolute_difference_as_percent_of_the_mean_size": 4.0, "mean_absolute_difference_in_changes_between_members_as_percent_of_their_mean_size": 7.3}}}, {"quantity": "the saddle point's enthalpy over the separate reactants at 298 K, in kJ/mol", "methods_and_checks": ["Single points, in Gaussian bases, on PBE0-D3(BJ) structures, with shared vibrational and spin–orbit terms. CCSD(T) is in a triple-zeta basis, with MP2's correction to quadruple zeta. A member may never have been made. The check that follows covers only the members that are marked as within it. A check on 9 measured activation energies (of β-hydride elimination from alkyls of B, Al and Ga, and of the decay of SiH4, Si2H6 and GeH4) missed its marks, as only 5 gave a saddle in PBE0. With ωB97M-V added for such saddles, 9 of the same cases give one, and ωB97M-V is off by a mean of 10 kJ/mol (6.3%), and most on Si2H6, whose saddle lies under its products. Its changes between like molecules are 83% off, and too few are clear for a verdict."], "members": [{"member": "LiEt (X = Et)", "note": "In enthalpy the saddle lies below the separate products, so parting those takes more than this barrier.", "ωB97M-V": 74.3, "PBE0-D3(BJ)": 67.0, "r²SCAN-D4": 57.5, "ωB97M(2)": 78.9, "CCSD(T)": 77.0}, {"member": "Li(NMe2) (X = NMe2, dimethylamido)", "note": "In enthalpy the saddle lies below the separate products, so parting those takes more than this barrier.", "ωB97M-V": 87.6, "PBE0-D3(BJ)": 93.1, "r²SCAN-D4": 85.2, "ωB97M(2)": 91.9, "CCSD(T)": 91.6}, {"member": "Li(NEtMe) (X = NEtMe, ethylmethylamido)", "note": "In enthalpy the saddle lies below the separate products, so parting those takes more than this barrier.", "ωB97M-V": 80.4, "PBE0-D3(BJ)": 84.6, "r²SCAN-D4": 76.0, "ωB97M(2)": 85.0, "CCSD(T)": 86.3}, {"member": "Li(NEt2) (X = NEt2, diethylamido)", "note": "In enthalpy the saddle lies below the separate products, so parting those takes more than this barrier.", "ωB97M-V": 84.5, "PBE0-D3(BJ)": 89.0, "r²SCAN-D4": 80.5, "ωB97M(2)": 89.1, "CCSD(T)": 90.4}, {"member": "Li(OMe) (X = OMe, methoxo)", "note": "In enthalpy the saddle lies below the separate products, so parting those takes more than this barrier.", "ωB97M-V": 162.2, "PBE0-D3(BJ)": 171.4, "r²SCAN-D4": 167.1, "ωB97M(2)": 164.7, "CCSD(T)": 166.3}, {"member": "Li(OEt) (X = OEt, ethoxo)", "note": "In enthalpy the saddle lies below the separate products, so parting those takes more than this barrier.", "ωB97M-V": 130.5, "PBE0-D3(BJ)": 137.6, "r²SCAN-D4": 132.6, "ωB97M(2)": 135.1, "CCSD(T)": 139.5}, {"member": "Li(OiPr) (X = OiPr, isopropoxo)", "note": "PBE0-D3(BJ) gave no saddle here that could be followed down to both sides, so for this barrier the structures and vibrations of the saddle and the reactants are ωB97M-V's. In enthalpy the saddle lies below the separate products, so parting those takes more than this barrier.", "ωB97M-V": 111.8, "PBE0-D3(BJ)": 113.6, "r²SCAN-D4": 106.5, "ωB97M(2)": 118.8, "CCSD(T)": 124.0}], "agreement": {"margin": 4.0, "all methods": {"on_each_member's_sign": {"agree": 7, "disagree": 0}, "on_each_pair's_order": {"agree": 20, "disagree": 0, "too_close_to_tell": 1}}, "PBE0-D3(BJ) against ωB97M-V": {"on_each_member's_sign": {"agree": 7, "disagree": 0}, "on_each_pair's_order": {"agree": 20, "disagree": 0, "too_close_to_tell": 1}, "mean_difference": 3.57, "mean_absolute_difference_as_percent_of_the_mean_size": 5.4, "mean_absolute_difference_in_changes_between_members_as_percent_of_their_mean_size": 15.7}, "r²SCAN-D4 against ωB97M-V": {"on_each_member's_sign": {"agree": 7, "disagree": 0}, "on_each_pair's_order": {"agree": 20, "disagree": 0, "too_close_to_tell": 1}, "mean_difference": -3.7, "mean_absolute_difference_as_percent_of_the_mean_size": 5.5, "mean_absolute_difference_in_changes_between_members_as_percent_of_their_mean_size": 20.9}, "ωB97M(2) against ωB97M-V": {"on_each_member's_sign": {"agree": 7, "disagree": 0}, "on_each_pair's_order": {"agree": 20, "disagree": 0, "too_close_to_tell": 1}, "mean_difference": 4.6, "mean_absolute_difference_as_percent_of_the_mean_size": 4.4, "mean_absolute_difference_in_changes_between_members_as_percent_of_their_mean_size": 3.6}, "CCSD(T) against ωB97M-V": {"on_each_member's_sign": {"agree": 7, "disagree": 0}, "on_each_pair's_order": {"agree": 20, "disagree": 0, "too_close_to_tell": 1}, "mean_difference": 6.26, "mean_absolute_difference_as_percent_of_the_mean_size": 6.0, "mean_absolute_difference_in_changes_between_members_as_percent_of_their_mean_size": 10.3}}}]}